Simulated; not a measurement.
{"formula": "Cs3Ag2ScF9", "space_group": "P-3m1", "property": "relaxed structure and formation energy", "method": {"name": "r²SCAN", "program": "dft", "known_error": "On oxides and halides in our tests, it missed measured formation enthalpies by 0.07 eV per atom and volumes by 1% on average. Its competing phases and elements may have used any of our builds. Put on one zero, their energies agreed within 0.13 meV per atom in nine of ten, but about one magnetic run in fifty ended in another state."}, "notes": ["A learned potential took the relaxation's first steps, and DFT finished it. No distortion of lower symmetry was looked for, except any that an order of spins or orbitals brings, so the crystal may be unstable against one.", "The hull is built from a list of measured and predicted phases of these elements, in the same method. Most of those were relaxed by a learned potential and then loosely by DFT, which in a few left the potential's cell as it was.", "In our tests the cohesive energies of 22 transition metals missed by 0.4 eV per atom on average, and a compound carries its elements' errors in proportion.", "The states at the Fermi level are averaged over about 0.1 eV.", "A label such as Cs1 counts that element's sites, in the structure's order.", "The formation energy is relative to bcc Cs, fcc Ag, hcp Sc (ferromagnetic in r²SCAN, unlike the real metal; the moments lower that metal by about 40 meV per Sc atom) and F₂ molecules.", "Our list of phases has no other structure of this formula, so none was compared.", "Without a U, r²SCAN can turn an insulating oxide or halide with moments into a metal.", "r²SCAN can give a metal moments that are too large, or that the real one lacks, and can choose the wrong order."], "caution": "Some of these results are doubtful; see the notes after them.", "structure": {"cell": {"a": 6.294, "c": 7.761}, "sites": [["Cs", "1a", 0, 0, 0], ["Cs", "2d", "1/3", "2/3", 0.3188], ["Ag", "2d", "1/3", "2/3", 0.8296], ["Sc", "1b", 0, 0, 0.5], ["F", "3e", 0.5, 0, 0], ["F", "6i", 0.1525, 0.8475, 0.6493]], "relaxed_in": "r²SCAN", "before_relaxation": {"source": "a calculated one from the Alexandria database", "space_group": "P-3m1", "cell": {"a": 6.408, "c": 7.894}, "sites": [["Cs", "1a", 0, 0, 0], ["Cs", "2d", "1/3", "2/3", 0.3191], ["Ag", "2d", "1/3", "2/3", 0.8303], ["Sc", "1b", 0, 0, 0.5], ["F", "3e", 0.5, 0, 0], ["F", "6i", 0.1514, 0.8486, 0.6486]]}}, "values": {"formation_energy_eV_per_atom": -2.821, "energy_above_hull_meV_per_atom": 16, "cohesive_energy_eV_per_atom": 4.14, "band_gap_eV": 0.0, "states_at_fermi_level_per_eV_per_atom": 0.21, "unenhanced_sommerfeld_coefficient_mJ_per_K2_per_mol_of_atoms": 0.48, "density_g_per_cm3": 5.18, "volume_Å3_per_atom": 17.75, "magnetic_order": "ferromagnetic", "kind_of_order_is_decided_in_this_method": false, "net_moment_μB_per_formula_unit": 1.0, "dimensions_of_bonding": 3, "is_polar": false, "nearest_neighbours_Å": {"Sc–F": 2.03, "Ag–F": 2.25, "Cs–F": 3.07}, "neighbours": {"Cs1": "12 F (6 at 3.15 and 6 at 3.19 Å) [CsF₁₂ cuboctahedron]", "Cs2": "12 F (3 at 3.07, 6 at 3.16 and 3 at 3.24 Å) [CsF₁₂ cuboctahedron]", "Ag": "6 F (3 at 2.25 and 3 at 2.42 Å) [AgF₆ octahedron]", "Sc": "6 F at 2.03 Å [ScF₆ octahedron]", "F1": "2 Ag at 2.25 Å (180° apart) and 4 Cs (2 at 3.07 and 2 at 3.15 Å)", "F2": "1 Sc at 2.03 Å, 1 Ag at 2.42 Å (Sc–F–Ag 180°) and 4 Cs (2 at 3.16, 1 at 3.19 and 1 at 3.24 Å)"}, "shortest_distances_of_other_pairs_Å": {"Cs–Ag": 3.8, "Cs–Sc": 3.88}, "lowest_mixture_of_other_formulas": [{"formula": "Cs2AgScF6", "space_group": "Fm-3m", "share_of_atoms": 0.667, "formation_energy_eV_per_atom": -3.212, "structure_is_from": "the Materials Project"}, {"formula": "CsAgF3", "space_group": "I4/mcm", "share_of_atoms": 0.333, "formation_energy_eV_per_atom": -2.085, "structure_is_from": "the Materials Project"}], "energy_above_that_mixture_meV_per_atom": 16}, "notes_on_the_results": {"notes": ["Through its 6 F, Ag shares corners with 3 Ag (Ag–F–Ag 180°) and 3 Sc. Through its 6 F, Sc shares corners with 6 Ag. That count leaves out Cs.", "The magnetic order is undecided, since the lowest states are too close to rank with confidence.", "The Ag ions lie on a symmetry axis and, by a rough count from the net moment, may have their d level partly filled. Uniform strains that split it led to no clearly lower state, but no run started from a Jahn–Teller distortion that alternates from ion to ion. So r²SCAN could have missed a gap that needs such a distortion, or an order of the orbitals or charges.", "Its Fermi level lies about 0.2 eV below a gap of about 3.6 eV, with 1 hole between them for every 15 atoms."]}, "run_times": {"relaxation_and_ground_state": ["The learned potential PET-MAD, first guess at the structure, which DFT may not use (15 atoms): 13 s on 4 vCPUs (AMD EPYC).", "r²SCAN single point, 5 runs (15 atoms): from 15 s (36 k-points, spin-polarised) to 33 s (144 k-points, spin-polarised, light settings) on 4 vCPUs (Intel Xeon), summing to 1.9 min.", "r²SCAN single point, 11 runs (spin-polarised): from 6 s (15 atoms, 100 k-points, light settings) to 4.0 min (60 atoms, 96 k-points, light settings) on 16 vCPUs, summing to 8.1 min.", "r²SCAN relaxation (15 atoms, 144 k-points, spin-polarised, 4 steps): 16 s on 16 vCPUs (Intel Xeon).", "r²SCAN single point (15 atoms, 135 k-points, spin-polarised, light settings): 2.3 min on 4 vCPUs (Intel Xeon).", "r²SCAN single point, 4 runs (spin-polarised, light settings): from 31 s (30 atoms, 72 k-points) to 79 s (15 atoms, 100 k-points) on 16 vCPUs, summing to 3.3 min.", "r²SCAN single point with band energies, 2 runs (15 atoms, 486 k-points, spin-polarised): 32 s (bands at 25 k-points) and 40 s (bands at 117 k-points) on 16 vCPUs (Intel Xeon).", "Together these used 3.7 vCPU-hours."]}}